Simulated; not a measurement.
{"formula": "Sc2NiPdSb2", "space_group": "Pm", "property": "spin–orbit splittings at the band edges", "method": {"name": "r²SCAN with spin–orbit coupling", "program": "dft", "known_error": "In our tests on 11 semiconductors with no atom heavier than tellurium, r²SCAN's split-off energies were typically 5% under the measured ones (in Carrier and Wei, arXiv:cond-mat/0403409), while its gaps are usually too narrow, and its spin splittings have had only one test against measurement (Sakano et al., arXiv:1205.3005)."}, "notes": ["The bands, and so the gap, were made self-consistent with spin–orbit coupling, with no atom moved.", "Coordinates of k are in the reciprocal axes of the conventional cell."], "caution": "The crystal's structure or ground state is in some doubt; see the notes after the results.", "values": {"r²SCAN_gap_without_the_coupling_eV": 0.17, "r²SCAN_gap_with_the_coupling_eV": 0.13, "valence_top_at": "Γ", "conduction_bottom_at": "zone-boundary point k = (0.5, 0.5, −0.5)", "valence_split_off_energy_eV": 0.17, "valence_spin_splitting_meV": 0, "valence_spin_splitting_coefficient_α_eV_Å": 0.08, "conduction_spin_splitting_meV": 0, "conduction_spin_splitting_coefficient_α_eV_Å": 0.08}, "structure": {"cell": {"a": 7.622, "b": 4.387, "c": 14.574, "beta": 99.81}, "sites": [["Sc", "1a", 0, 0, 0], ["Sc", "1a", 0.2441, 0, 0.751], ["Sc", "1a", 0.4924, 0, 0.502], ["Sc", "1a", 0.7467, 0, 0.2447], ["Sc", "1b", 0.0031, 0.5, 0.5034], ["Sc", "1b", 0.2461, 0.5, 0.2447], ["Sc", "1b", 0.5013, 0.5, 0.0024], ["Sc", "1b", 0.7577, 0.5, 0.7551], ["Ni", "1a", 0.1854, 0, 0.5652], ["Ni", "1a", 0.6874, 0, 0.0619], ["Ni", "1a", 0.9401, 0, 0.8156], ["Ni", "1b", 0.1864, 0.5, 0.0612], ["Pd", "1a", 0.4327, 0, 0.3095], ["Pd", "1b", 0.4369, 0.5, 0.8143], ["Pd", "1b", 0.6864, 0.5, 0.566], ["Pd", "1b", 0.9363, 0.5, 0.3103], ["Sb", "1a", 0.1238, 0, 0.3809], ["Sb", "1a", 0.3713, 0, 0.1183], ["Sb", "1a", 0.6349, 0, 0.879], ["Sb", "1a", 0.8832, 0, 0.631], ["Sb", "1b", 0.119, 0.5, 0.8784], ["Sb", "1b", 0.3644, 0.5, 0.6245], ["Sb", "1b", 0.6236, 0.5, 0.3756], ["Sb", "1b", 0.8731, 0.5, 0.1191]], "relaxed_in": "r²SCAN", "starting_structure": "a calculated one from the Open Quantum Materials Database"}, "ground_state": {"method": "r²SCAN", "program": "dft", "energy_above_hull_meV_per_atom": 11, "magnetic_order": "none"}, "notes_on_the_results": {"notes": ["Without the coupling, the valence edge at Γ has three levels within 65 meV. With it, the second pair of levels there lies 39 meV lower than the first, and the third 197 meV lower. That fits one threefold level which the crystal field has split, with a split-off energy of 171 meV, though the levels' orbitals weren't examined.", "Without the coupling, the conduction edge isn't a threefold level that lies clear of the other bands, so it gets no split-off energy.", "Spins at the valence edge: the band's two branches lie within 1 meV of each other. Near Γ they part by 2αk, with a linear coefficient α of 0.08 eV Å along [0 1 0] and next to nothing across it. The spins keep mostly to one axis, roughly along [1 0 2]. Their component along it makes up 99% of their squared length, with each direction of k weighted by its splitting squared. But the spin–orbit field that splits the branches keeps less to one axis than the spins do, since they follow it more fully along some axes than along others. The field's share, which is the largest α² over the sum of α² along α's three principal axes, is 96%, and counts as the overall share. Rashba's pattern makes up 42% of the spins' squared length, with the same weights.", "Spins at the conduction edge: the band's two branches lie within 1 meV of each other. Near the zone-boundary point k = (0.5, 0.5, −0.5) they part by 2αk, with a linear coefficient α of 0.08 eV Å across [3 0 1] and next to nothing along it. The spins turn the opposite way to k as k goes round the point, in Dresselhaus's pattern. Their component along any one axis makes up at most 51% of their squared length, with each direction of k weighted by its splitting squared. Rashba's pattern makes up 0% of the spins' squared length, with the same weights.", "The remaining notes are on the crystal's structure and ground state.", "The ground state's band edges weren't searched for again with spin–orbit coupling, so its gap with that may be too wide.", "Without spin–orbit coupling, a narrow gap in r²SCAN of a compound of Sb, Te, Hg or Tl can be too wide as well as too narrow."]}, "run_times": {"this_property": ["r²SCAN+SOC single point with band energies (24 atoms, 36 k-points, with a search for the band edges over many further k-points): 3.9 min on 16 vCPUs (AMD EPYC)."]}}